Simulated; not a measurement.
{"formula": "CaMnRh", "space_group": "P4/nmm", "property": "a calculation that gave no result", "of": {"calculation": "magnetocrystalline anisotropy", "settings": {"functional": "r2SCAN", "self-consistent": false}}, "method": {"name": "magnetocrystalline anisotropy, for the crystal as relaxed in r²SCAN", "program": "dft"}, "notes": ["The remaining notes are on the crystal's structure and ground state.", "r²SCAN can give a metal moments that are too large, or that the real one lacks, and can choose the wrong order.", "r²SCAN's large moments on Mn made several metals' volumes over 5% too large in our tests."], "caution": "The crystal's structure or ground state is in some doubt; see the notes after the results.", "structure": {"origin_choice": 2, "cell": {"a": 4.119, "c": 7.255}, "sites": [["Ca", "2c", 0.25, 0.25, 0.3436], ["Mn", "2a", 0.75, 0.25, 0], ["Rh", "2c", 0.25, 0.25, 0.7878]], "relaxed_in": "r²SCAN", "starting_structure": "a calculated one from the Alexandria database"}, "ground_state": {"method": "r²SCAN", "program": "dft", "energy_above_hull_meV_per_atom": 19, "magnetic_order": "antiferromagnetic"}, "notes_on_the_results": {"notes": ["The anisotropy is not settled, since the spins' response to spin–orbit coupling comes out unstable. An unstable response may be the method's fault, or the calculated collinear order may be no minimum.", "The remaining notes are on the crystal's structure and ground state.", "In its magnetic order, a distortion shifts atoms by up to 0.01 Å, which is averaged out in the structure that is given."]}, "run_times": {"this_calculation": ["r²SCAN single point with force-theorem magnetic anisotropy, stopped by an error, 3 runs (24 atoms, 108 k-points, spin-polarised): 2.5 to 3.2 min each on 16 vCPUs (AMD EPYC), summing to 8.5 min."]}}